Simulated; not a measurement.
{"formula": "Sc2MgIr5B2", "space_group": "P4/mbm", "property": "plasma frequency and Fermi velocity", "method": {"name": "r²SCAN", "program": "The DFT code and BoltzTraP2 26.3.1", "known_error": "In our tests on 28 metals, its plasma frequencies missed the measured ones by 13% in the median and were mostly too high, most of all in the magnets Fe and FeSn, at 1.7 and 2.6 times the measured."}, "notes": ["BoltzTraP2 interpolated the bands from 3544 irreducible k-points. The sums over the Fermi surface are at 300 K, without spin–orbit coupling. The plasma frequency is Drude's, unscreened. All electrons are taken to have one mean free path λ, which isn't calculated. Correlations that make electrons heavier are left out."], "structure": {"cell": {"a": 9.483, "c": 3.012}, "sites": [["Sc", "4g", 0.1778, 0.6778, 0], ["Mg", "2a", 0, 0, 0], ["Ir", "2c", 0, 0.5, 0.5], ["Ir", "8j", 0.0694, 0.2202, 0.5], ["B", "4g", 0.3748, 0.8748, 0]], "relaxed_in": "r²SCAN", "starting_structure": "a calculated one from the Alexandria database"}, "values": {"plasma_frequency_eV": 3.33, "rms_fermi_velocity_1e5_m_per_s": 4.36, "resistivity_times_mean_free_path_1e-16_ohm_m2": 22.5, "lowest_plasma_frequency_eV": 2.8, "highest_plasma_frequency_eV": 4.21, "resistivity_times_mean_free_path_along_best_axis_1e-16_ohm_m2": 17.2, "resistivity_times_mean_free_path_along_worst_axis_1e-16_ohm_m2": 26.6}, "ground_state": {"method": "r²SCAN", "program": "dft", "energy_above_hull_meV_per_atom": 0, "magnetic_order": "none"}, "notes_on_the_results": {"notes": ["The plasma frequency is 2.80 eV in the ab plane and 4.21 along c, with a root mean square of 3.33. On their own k-mesh, these sums have 0.30 states per eV and atom at the Fermi level.", "The resistivity times λ is 26.6 × 10⁻¹⁶ Ω m² in the ab plane and 17.2 along c, with a harmonic mean of 22.5."]}, "run_times": {"this_property": ["r²SCAN single point with band energies, 16 runs (20 atoms, 162 k-points): from 19 s (bands at 45 k-points) to 97 s (bands at 709 k-points) on 16 vCPUs (Intel Xeon), summing to 15 min.", "BoltzTraP2, band interpolation and Boltzmann transport, 5 runs (20 atoms): from 3 s (8 bands, 45 irreducible k-points) to 16 s (10 bands, 1,344 irreducible k-points) on 4 vCPUs (AMD EPYC), summing to 37 s.", "BoltzTraP2, band interpolation and Boltzmann transport (20 atoms, 10 bands, 3,544 irreducible k-points): 63 s on 32 vCPUs (Intel Xeon).", "Together these used 4.6 vCPU-hours."]}}